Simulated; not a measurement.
{"formula": "Ac(CN2)F", "space_group": "Cmcm", "property": "electric field gradients and quadrupole couplings", "method": {"name": "r²SCAN", "program": "dft", "known_error": "In our tests on 74 crystals, 83 quadrupole couplings of various elements lay typically 10% from the measured ones, and within 25% four times in five, though small ones can be far off."}, "notes": ["The gradients are for atoms at rest. Vzz is the tensor's principal value of largest size. A coupling is the size of eQVzz/h, for the isotope's tabulated quadrupole moment Q (Stone, IAEA, INDC(NDS)-0833, 2021).", "We haven't compared a gradient at Ac with measurement, so the known error doesn't cover it.", "The values leave out spin–orbit coupling.", "The remaining notes are on the crystal's structure and ground state.", "The gap in r²SCAN is typically 20 to 30% too narrow, by our tests."], "values": {"sites": {"Ac": {"Vzz_1e21_V_per_m2": 22.6, "asymmetry": 0.44}, "C": {"Vzz_1e21_V_per_m2": -4.16, "asymmetry": 0.02}, "N": {"Vzz_1e21_V_per_m2": 1.14, "asymmetry": 0.78, "Vzz_axis": "towards a neighbouring C", "isotope": "14N", "quadrupole_coupling_size_MHz": 0.562, "highest_NQR_line_MHz": 0.53}, "F": {"Vzz_1e21_V_per_m2": -3.48, "asymmetry": 0.54}}}, "structure": {"cell": {"a": 4.057, "b": 8.829, "c": 8.087}, "sites": [["Ac", "4c", 0, 0.2792, 0.25], ["C", "4a", 0, 0, 0], ["N", "8f", 0, 0.13, 0.5523], ["F", "4c", 0, 0.5803, 0.25]], "relaxed_in": "r²SCAN", "starting_structure": "a guess, made by putting other elements into another crystal's structure, and relaxing or resizing it with learned potentials"}, "ground_state": {"method": "r²SCAN", "program": "dft", "energy_above_hull_meV_per_atom": 0, "magnetic_order": "none"}, "notes_on_the_results": {"notes": ["By Löwdin's projections, N's p orbital along the axis of Vzz holds 1.31 electrons, and the two across it 1.37 each on average. These counts move charge from anions to cations, so they compare only between sites with like neighbours, and to about 0.03 electron. In our tests an imbalance of under 0.2 electron followed the gradient poorly."]}, "run_times": {"this_property": ["r²SCAN single point with electric field gradients (10 atoms, 320 k-points): 15 s on 4 vCPUs (Intel Xeon).", "r²SCAN single point (10 atoms, 320 k-points): 18 s on 4 vCPUs (Intel Xeon).", "Together these used 2.2 vCPU-minutes."]}}